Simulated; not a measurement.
{"formula": "Sr3In2P4", "space_group": "Pnnm", "property": "point defect", "of": {"defect": "Dy on Sr's site", "site": ["Sr", "2a", 0, 0, 0]}, "method": {"name": "r²SCAN+rVV10 supercell at one k-point, searched from several starting structures in PBEsol, corrected for its size, and set against HSE06's band edges, with the 4f electrons of Dy held in the core, as many as Dy³⁺ has", "program": "VASP 6.6.1, with our DFT code for the band edges and the permittivity, and pydefect 0.10.1 for the correction", "known_error": "This sort of defect wasn't checked systematically, but donors' levels deeper than 0.1 eV were 0.4 eV from measured ones on average, and anion vacancies' 0.6 eV; any level at which the 4f shell of Dy gains or loses an electron is missing, and so is any charge that needs one; formation energies were 0.5 eV off for Schottky and Frenkel pairs, nearly all in halides, and a like calculation of neutral oxygen vacancies was 0.8 eV off."}, "notes": ["Charges from +1 to −1 were calculated, in a supercell of 72 atoms whose images lie 11.0 Å apart. There, at one mean-value k-point, away from Γ, VASP relaxed eleven defect structures with PBEsol, and then, with r²SCAN+rVV10, the best at each charge that the defect held. A relaxation stops, often at its first step in the second functional, once it is predicted to gain under 4 meV more in the first or 8 meV in the second, and that gain is counted. One that runs out of steps may have up to 50 meV left. The size correction (after Kumagai and Oba) uses a static permittivity of 14.8 to 17.5 by axis. Of two sites it is on the one that is lowest at a charge of +1, by 0.55 eV in PBEsol. Its other charges were started only there, and on another site its levels may differ.", "The 4f electrons of Dy are held in the core, so any band edge, level or trapping that they would bring is left out.", "Only the nearest neighbours are listed, so longer bonds may be left out."], "caution": "Some of these results are doubtful; see the notes after them.", "structure": {"cell": {"a": 6.849, "b": 16.289, "c": 4.297}, "sites": [["Sr", "2a", 0, 0, 0], ["Sr", "4g", 0.2883, 0.1985, 0], ["In", "4g", 0.1341, 0.4146, 0], ["P", "4g", 0.2388, 0.5676, 0], ["P", "4g", 0.2453, 0.8339, 0]], "relaxed_in": "r²SCAN+rVV10", "starting_structure": "a calculated one from the Materials Project"}, "values": {"host_band_gap_eV": 1.33, "stable_charges": [1, 0], "transition_levels": [{"charges": "+1/0", "above_valence_band_eV": 1.32, "below_conduction_band_eV": 0.01, "kind": "shallow donor"}], "formation_energy_with_fermi_level_at_valence_band_top_eV": {"+1": -0.23, "0": 1.09}, "formation_energy_with_fermi_level_in_mid_gap_eV": 0.44, "growth_for_these_energies": {"favours_the_defect": "most", "chemical_potentials_from_elements_at_0_K_eV": {"Dy": -2.77, "Sr": -1.65}, "in_equilibrium_with": ["solid SrIn₂P₂ from the Materials Project", "solid DyP from the Materials Project"]}}, "ground_state": {"method": "r²SCAN+rVV10", "program": "our DFT code", "energy_above_hull_meV_per_atom": 0, "magnetic_order": "none"}, "notes_on_the_results": {"notes": ["Aligned by the mean electrostatic potential, HSE06's valence-band top lies 0.27 eV below r²SCAN+rVV10's, and its conduction-band bottom 0.09 eV above r²SCAN+rVV10's, whose gap is 0.97 eV with the supercell's settings. Unless it is said below, a deep level stays put while those edges move, so its depth changes by that edge's shift.", "The level (+1/0) is shallow: no deeper state of its electron was found by a search that began in PBEsol, and a hydrogen-like model with a calculated band mass of 0.2 free-electron masses binds it by roughly 0.011 eV.", "At a charge of +1, it has 6 P at 2.86 to 3.01 Å and 4 In at 3.57 Å, where Sr had 6 P at 3.01 to 3.18 Å and 4 In at 3.58 Å.", "With the Fermi level at the valence-band top, the formation energy is 3.29 eV at a charge of −1. By these runs that charge is never stable, and in a larger cell the defect may not keep it.", "With the Fermi level less than 0.23 eV above the valence-band top its energy is below zero, so it would form until it had pushed the Fermi level back.", "The remaining notes are on the crystal's structure and ground state.", "Learned potentials relaxed some other structures of this formula and put them higher, and DFT didn't calculate them, so one may still be lower.", "At its size, the gap in r²SCAN+rVV10 is typically 20 to 40% too narrow, by our tests, and can be under half the real one."]}, "run_times": {"this_property": ["Our DFT code, r²SCAN single point, 2 runs (18 atoms): 14 s (24 k-points) and 25 s (84 k-points) on 4 vCPUs (AMD EPYC).", "Our DFT code, r²SCAN single point with band energies (18 atoms, 24 k-points, bands at 44 k-points): 10 s on 16 vCPUs (AMD EPYC).", "Our DFT code, r²SCAN single point with band energies (18 atoms, 24 k-points, bands at 4 k-points): 10 s on 4 vCPUs (AMD EPYC).", "Our DFT code, HSE06 single point (18 atoms, 30 k-points): 86 s on 32 vCPUs (AMD EPYC).", "Our DFT code, r²SCAN single point with band energies (18 atoms, 64 k-points, bands at 4 k-points): 21 s on 4 vCPUs (AMD EPYC).", "Our DFT code, r²SCAN DFPT Γ-point phonons, permittivity and Born charges with their ground state (18 atoms, 48 k-points, 234-point k-mesh for the density and further k-points of its own for the field's response): 3.0 min on 16 vCPUs (AMD EPYC).", "pydefect, finite-size charge corrections, 19 runs: 2 to 5 s each on 4 vCPUs (AMD EPYC), summing to 52 s.", "Its runs, timed or not, include those on the perfect crystal, and any on an element, but not those behind its hull of competing phases."]}}